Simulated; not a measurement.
{"formula": "Na2S2O3", "space_group": "P2_1/c", "property": "point defect", "of": {"defect": "interstitial H"}, "method": {"name": "DD-RSH-CAM supercell at one k-point, with the atoms held where r²SCAN left them after a search in PBEsol, and corrected for its size", "program": "VASP 6.6.1, with our DFT code for the band gap and the permittivities, and pydefect 0.10.1 for the correction", "known_error": "Hydrogen's levels were 0.13 eV from measured ones on average in eight semiconductors, though in wide gaps it came out deep where a shallow state is also seen."}, "notes": ["Charges from +1 to −1 were calculated, in a supercell of 56 atoms whose images lie 10.0 Å apart. There, at one mean-value k-point, away from Γ, VASP relaxed 13 defect structures with PBEsol, and then, with r²SCAN, the best at each charge that the defect held. A relaxation stops, often at its first step in the second functional, once it is predicted to gain under 4 meV more in the first or 8 meV in the second, and that gain is counted. One that runs out of steps may have up to 50 meV left. The size correction (after Kumagai and Oba) uses a static permittivity of 5.3 to 6.7 by axis.", "VASP then ran DD-RSH-CAM on four of the defect's structures and on the perfect cell, with the atoms held. Those are the states that were stable in r²SCAN or might become so, and the hybrid hasn't tested any other charge. The valence-band top is the perfect cell's highest level, moved by r²SCAN's step from its k-point to the true top, and the gap of 7.9 eV is DD-RSH-CAM's by our DFT code. DD-RSH-CAM's share of exact exchange falls from 100% at short range to 38% at long range, which is the inverse of the crystal's electronic permittivity, and is half way between at 0.4 Å.", "Only its likeliest places were calculated, so a lower one may have been missed. Only the nearest neighbours are listed, so longer bonds may be left out.", "In our tests on nine oxides of Zn, Cd or main-group metals, DD-RSH-CAM's gap was always wider than the measured one, by 0.7 eV on average. So this gap may be too wide, and levels may lie nearer one edge or both than is given.", "The remaining notes are on the crystal's structure and ground state.", "The gap in r²SCAN is typically 20 to 30% too narrow, by our tests."], "caution": "Some of these results are doubtful; see the notes after them.", "structure": {"cell": {"a": 8.48, "b": 8.077, "c": 6.4, "beta": 96.81}, "sites": [["Na", "4e", 0.0464, 0.1967, 0.1236], ["Na", "4e", 0.4177, 0.6261, 0.7046], ["S", "4e", 0.2331, 0.5479, 0.2044], ["S", "4e", 0.2883, 0.1047, 0.4753], ["O", "4e", 0.1182, 0.0372, 0.824], ["O", "4e", 0.1634, 0.7041, 0.1163], ["O", "4e", 0.3834, 0.5857, 0.3394]], "relaxed_in": "r²SCAN", "starting_structure": "a measured one from the Crystallography Open Database"}, "values": {"host_band_gap_eV": 7.92, "stable_charges": [1, -1], "transition_levels": [{"charges": "+1/-1", "above_valence_band_eV": 4.07, "below_conduction_band_eV": 3.85}]}, "ground_state": {"method": "r²SCAN", "program": "our DFT code", "energy_above_hull_meV_per_atom": 44, "magnetic_order": "none"}, "notes_on_the_results": {"notes": ["As the Fermi level rises through the gap, the defect's charge goes from +1 to −1. (+1/−1) lies 4.07 eV above the valence-band top and 3.85 eV below the conduction-band bottom. It takes more than one electron at once (negative U), and there the charge 0 lies 0.43 eV higher.", "Counting from the valence-band top, the study from r²SCAN's energies, in HSE06's gap of 5.7 eV, has (+1/0) unsettled at 1.81 eV; (0/−1) at 3.29 eV. That puts (0/−1) 2.40 eV below HSE06's conduction-band bottom. That study's energy at a charge of 0 isn't plain r²SCAN's, whose self-interaction tends to spread a carrier. The trapped hole's energy is taken from its orbital, as calculated in the same structure without that carrier.", "At a charge of +1, it has 1 O at 1.05 Å. At a charge of −1, it has 1 S at 1.36 Å, and one S atom has moved 0.8 Å towards it.", "At a charge of 0, DD-RSH-CAM leaves a force of 1.1 eV/Å, net of any in the perfect cell, on an atom of a localised state that misses being stable by 0.43 eV, so that state might gain up to some tenths of an eV by relaxing. With self-interaction taken out, the study in r²SCAN traps a hole 3.29 eV from the valence-band top, at a charge of 0. Methods can differ by half an eV or more on such a carrier, even on one structure."]}, "run_times": {"this_property": ["Our DFT code, r²SCAN DFPT permittivity and Born charges with their ground state (28 atoms, 24 k-points, further k-points of its own for the field's response): 19 s on 16 vCPUs (AMD EPYC).", "Our DFT code, RPA@r²SCAN dielectric matrix at one q-point with its ground state (28 atoms, 2 k-points, 1,816 empty bands, 150 eV screening cutoff): 63 s on 16 vCPUs (Intel Xeon).", "Our DFT code, DD-RSH-CAM single point (28 atoms, 12 k-points): 43 s on 16 vCPUs (Intel Xeon).", "Our DFT code, DD-RSH-CAM's screened stand-in single point with band energies (28 atoms, 12 k-points, bands at 2 k-points): 76 s on 16 vCPUs (Intel Xeon).", "Our DFT code, r²SCAN single point (28 atoms, 24 k-points): 21 s on 4 vCPUs (Intel Xeon).", "Our DFT code, HSE06 single point with band energies (28 atoms, 12 k-points, bands at 2 k-points): 82 s on 16 vCPUs (Intel Xeon).", "Our DFT code, r²SCAN single point with band energies (28 atoms, 54 k-points, bands at 4 k-points): 9 s on 16 vCPUs (Intel Xeon).", "Our DFT code, r²SCAN DFPT Γ-point phonons, permittivity and Born charges with their ground state (28 atoms, 24 k-points, further k-points of its own for the field's response): 1.9 min on 16 vCPUs (Intel Xeon).", "pydefect, finite-size charge corrections, 26 runs: 2 to 3 s each on 4 vCPUs, summing to 55 s.", "Its runs, timed or not, include those on the perfect crystal, and the semilocal search for the defect's structures."]}}